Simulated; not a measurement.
{"formula": "C7H2N4O4", "space_group": "P2_1/c", "property": "refractive index and optical absorption", "method": {"name": "r²SCAN+rVV10 by independent particles, moved to HSE06's gap, without excitons, local fields, phonons or spin–orbit coupling", "program": "dft", "known_error": "In our tests on three crystals of molecules or rare-gas atoms the refractive index was 6 to 9% too high, partly because their relaxed cells are denser than the measured ones."}, "notes": ["Local fields, which are strong in a molecule or a molecular ion, would lower the index most along its bonds, and can halve the birefringence, though they hardly changed a carbonate's.", "The onsets rest on HSE06's gap, which is too narrow in such crystals, and leave out excitons, which lower a real edge and so take back much of that error, or reverse it. In our two tests, that gap lay 0.3 and 0.4 eV above the measured edge of absorption.", "Coordinates of k are in the reciprocal axes of the conventional cell."], "caution": "The crystal's structure or ground state is in some doubt; see the notes after the results.", "values": {"refractive_index_at_long_wavelengths": 2.03, "electronic_permittivity": 4.12, "refractive_index_at_589_nm": 2.41, "refractive_index_at_589_nm_by_polarisation": {"at 57° from c": 1.5, "at 33° from a": 2.65, "along b": 2.84}, "birefringence_at_long_wavelengths": 0.842, "birefringence_at_589_nm": 1.34, "abbe_number": null, "onset_of_direct_absorption_at_1_per_μm_eV": 2.25, "onset_above_band_gap_eV": 0.06, "onset_of_direct_absorption_at_10_per_μm_eV": 2.4, "direct_absorption_at_589_nm_per_μm": 0, "efficiency_of_an_ideal_solar_cell_0.5_μm_thick_by_direct_absorption_percent": 15.3}, "structure": {"cell": {"a": 9.775, "b": 8.107, "c": 10.498, "beta": 113.23}, "sites": [["C", "4e", 0.1135, 0.139, 0.4274], ["C", "4e", 0.1722, 0.6257, 0.8501], ["C", "4e", 0.1818, 0.0498, 0.3515], ["C", "4e", 0.2344, 0.7187, 0.7784], ["C", "4e", 0.2506, 0.1335, 0.2783], ["C", "4e", 0.3082, 0.6401, 0.7021], ["C", "4e", 0.311, 0.0351, 0.2045], ["H", "4e", 0.1137, 0.6863, 0.9058], ["H", "4e", 0.2568, 0.2668, 0.2762], ["O", "4e", 0.149, 0.5397, 0.3365], ["O", "4e", 0.2888, 0.5271, 0.2192], ["O", "4e", 0.4106, 0.2141, 0.0855], ["O", "4e", 0.4227, 0.567, 0.5746], ["N", "4e", 0.0532, 0.2086, 0.4864], ["N", "4e", 0.2229, 0.6044, 0.2786], ["N", "4e", 0.3756, 0.7003, 0.6253], ["N", "4e", 0.3808, 0.0832, 0.123]], "relaxed_in": "r²SCAN+rVV10", "starting_structure": "a measured one from the Crystallography Open Database"}, "ground_state": {"method": "r²SCAN+rVV10", "program": "dft", "energy_above_hull_meV_per_atom": 708, "magnetic_order": "none"}, "notes_on_the_results": {"notes": ["Every transition is moved up by 0.64 eV, which makes the least direct gap 2.23 eV, as in HSE06. The band gap in HSE06 is 2.19 eV, and without phonons nothing is absorbed between the two.", "The transition across r²SCAN+rVV10's least direct gap, at a point near k = (0, 0.21, 0), is weak: its Kane energy 2|p|²/m is 0.06 eV, as a mean over polarisations. The first transition at that point whose mean Kane energy is 1 eV or more lies 2.21 eV higher.", "Some polarisation reaches 1 per μm at 2.23 eV, and at 2.47 eV all of them do, a spread of 0.24 eV. The first polarisation lies at 8° from a and the last at 46° from c, 75° apart.", "Up to 9 eV, the mean ε₂, smoothed by 0.1 eV, has peaks of 6.5 at 2.6 eV, 5.3 at 4.8 eV and 2.3 at 8.1 eV.", "The mean index rises by 0.5718 from 656 to 486 nm, for an Abbe number of 2.5, which doesn't count, since the crystal absorbs at or near those wavelengths.", "Sunlight (AM1.5G) offers 10.8 mA/cm² above the band gap of 2.19 eV, of which a film 500 nm thick on a mirror, with no reflection at its front, absorbs 8.8. With only the radiative loss of a perfect absorber with that gap, a film's efficiency would be 15.3%.", "The remaining notes are on the crystal's structure and ground state.", "Its volume ends 6% smaller than in the measured structure from which it began. The calculation leaves out thermal and zero-point expansion.", "In our tests on crystals of molecules, so narrow a gap in r²SCAN+rVV10 was typically 25 to 40% narrower than HSE06's, which may itself be too narrow."]}, "run_times": {"this_property": ["HSE06 single point with band energies (68 atoms, 18 k-points, bands at 7 k-points): 40 s on 32 vCPUs (Intel Xeon).", "r²SCAN+rVV10 single point with independent-particle optics (68 atoms, 24 k-points, 324 bands, k·p interpolation between the k-points): 86 s on 16 vCPUs (Intel Xeon).", "r²SCAN+rVV10 single point with independent-particle optics (68 atoms, 24 k-points, 1 k-point for the optics, 91 empty bands): 43 s on 16 vCPUs (Intel Xeon).", "Together these used 56 vCPU-minutes."]}}